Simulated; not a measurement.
{"formula": "C4H16As2N2O8", "space_group": "P2_1/c", "property": "band gap", "method": {"name": "HSE06, without phonons or spin–orbit coupling, but for the values that name the coupling", "program": "dft", "known_error": "In our tests on crystals of molecules or rare-gas atoms, HSE06's gap was 2 to 4.6 eV narrower than our G₀W₀'s and 3.8 narrower than one measured band gap, though 0.3 above one edge of absorption."}, "notes": ["HSE06's band edges were sought on its k-mesh, at points where the ground state's bands lie at or near their edges, and where its own levels pointed to a narrower gap. So a place that symmetry doesn't fix is usually taken from those bands, and is only rough.", "Coordinates of k are in the reciprocal axes of the conventional cell."], "values": {"band_gap_eV": 6.43, "gap_type": "indirect", "valence_top_at": "near k = (0.34, 0, −0.38)", "conduction_bottom_at": "Γ", "least_direct_gap_eV": 6.48, "least_direct_gap_at": "Γ", "band_gap_with_spin_orbit_eV": 6.43}, "structure": {"cell": {"a": 5.545, "b": 8.994, "c": 10.78, "beta": 93.44}, "sites": [["C", "4e", 0.1441, 0.1219, 0.456], ["C", "4e", 0.2188, 0.5389, 0.9449], ["H", "4e", 0.038, 0.1606, 0.3739], ["H", "4e", 0.0761, 0.7488, 0.9347], ["H", "4e", 0.1013, 0.1218, 0.6466], ["H", "4e", 0.2452, 0.0081, 0.0694], ["H", "4e", 0.3021, 0.1934, 0.4699], ["H", "4e", 0.3203, 0.5554, 0.8627], ["H", "4e", 0.327, 0.5751, 0.0272], ["H", "4e", 0.4843, 0.7176, 0.7254], ["As", "4e", 0.4047, 0.5655, 0.3292], ["O", "4e", 0.2633, 0.6088, 0.456], ["O", "4e", 0.2839, 0.0747, 0.1429], ["O", "4e", 0.324, 0.0954, 0.7622], ["O", "4e", 0.355, 0.7014, 0.2179], ["N", "4e", 0.0062, 0.6399, 0.9353]], "relaxed_in": "r²SCAN+rVV10", "starting_structure": "a measured one from the Crystallography Open Database"}, "ground_state": {"method": "r²SCAN+rVV10", "program": "dft", "energy_above_hull_meV_per_atom": 134, "band_gap_eV": 5.1, "magnetic_order": "none"}, "notes_on_the_results": {"notes": ["Spin–orbit coupling doesn't change the gap in r²SCAN on this structure, and so is taken not to change HSE06's.", "The remaining notes are on the crystal's structure and ground state.", "Its volume ends 7% smaller than in the measured structure from which it began. The calculation leaves out thermal and zero-point expansion."]}, "run_times": {"this_property": ["HSE06 single point with band energies (64 atoms, 18 k-points, bands at 7 k-points): 58 s on 16 vCPUs (Intel Xeon).", "r²SCAN single point, 2 runs (64 atoms): 9 s (84 k-points) and 10 s (24 k-points) on 16 vCPUs.", "r²SCAN single point with band energies, 2 runs (64 atoms, 24 k-points): 12 s (bands at 55 k-points) and 17 s (bands at 15 k-points) on 16 vCPUs.", "r²SCAN+SOC single point with band energies (64 atoms, 24 k-points, with a search for the band edges over many further k-points): 45 s on 16 vCPUs (Intel Xeon).", "Together these used 40 vCPU-minutes.", "Of these, the runs added for a study of the band edges with spin–orbit coupling (methods run: r²SCAN, r²SCAN+SOC) used 25 vCPU-minutes.", "A calculation may also rest on runs that weren't added for it."]}}